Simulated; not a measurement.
{"formula": "Sc5Rh3", "space_group": "P6_3/mcm", "property": "electric field gradients and quadrupole couplings", "method": {"name": "r²SCAN", "program": "dft", "known_error": "In our tests on 74 crystals, 83 quadrupole couplings of various elements lay typically 10% from the measured ones, and within 25% four times in five, though small ones can be far off."}, "notes": ["The gradients are for atoms at rest. Vzz is the tensor's principal value of largest size. A coupling is the size of eQVzz/h, for the isotope's tabulated quadrupole moment Q (Stone, IAEA, INDC(NDS)-0833, 2021). A site's number counts its element's sites in the structure's order."], "caution": "Some of these results are doubtful; see the notes after them.", "structure": {"cell": {"a": 7.758, "c": 5.774}, "sites": [["Sc", "4d", "1/3", "2/3", 0], ["Sc", "6g", 0.242, 0, 0.25], ["Rh", "6g", 0.5934, 0, 0.25]], "relaxed_in": "r²SCAN", "starting_structure": "a calculated one from the Alexandria database"}, "values": {"sites": {"Sc1": {"Vzz_1e21_V_per_m2": 2.43, "asymmetry": 0.0, "Vzz_axis": "along c (towards a neighbouring Sc)", "isotope": "45Sc", "quadrupole_coupling_size_MHz": 12.9, "highest_NQR_line_MHz": 2.77}, "Sc2": {"Vzz_1e21_V_per_m2": 0.62, "asymmetry": 0.69, "Vzz_axis": "at right angles to c (towards a neighbouring Rh)", "isotope": "45Sc", "quadrupole_coupling_size_MHz": 3.29, "highest_NQR_line_MHz": 0.669}, "Rh": {"Vzz_1e21_V_per_m2": -10.1, "asymmetry": 0.45}}}, "ground_state": {"method": "r²SCAN", "program": "dft", "energy_above_hull_meV_per_atom": 42, "magnetic_order": "none"}, "notes_on_the_results": {"notes": ["At Rh, a coarser mesh of k-points may change the gradient by up to a quarter, or by 0.04 × 10²¹ V/m² where it is small."]}, "run_times": {"this_property": ["r²SCAN single point with electric field gradients (16 atoms, 704 k-points): 21 s on 16 vCPUs (Intel Xeon).", "r²SCAN single point with electric field gradients (16 atoms, 441 k-points): 53 s on 4 vCPUs (Intel Xeon).", "Together these used 9.1 vCPU-minutes."]}}